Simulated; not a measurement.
{"material": "amorphous SiO₂/largely crystalline HfO₂ with an oxide layer of 50% Po and 50% Ta", "family": "dipole layers between amorphous silica and largely crystalline hafnia", "design": {"dopant": "Po", "codopant": "Ta", "share": 50}, "added_cations_1e14_per_cm2": {"Po": 3.63, "Ta": 3.63}, "method": "Learned potentials made this structure. NEP89 quenched the two films, and PET-MAD relaxed them, and then, with every mass set to 25 u, melted the middle of the stack at 5000 K, held it at 3200 K for 4.5 ps, cooled it to 1400 K in 9 ps and then to 100 K, and relaxed it. r²SCAN at 500 eV (PAW, Γ point, dipole correction) then relaxed it for up to 12 steps, towards 0.12 eV/Å. Atoms tagged 0 stayed where the potentials put them, and those tagged 2 moved as one body. The undoped stacks' and crystalline oxides' values were calculated beforehand in the DFT code, with the same PAW files. A threshold shift is the vacuum step of a blank, which is the same stack with a layer of HfO₂, less this stack's.", "check_against_measurements": "This method missed its check: for six elements, differences between mean shifts were 0.32 V off, where 0.25 was allowed and predicting no change gives 0.44. That supports a large change's direction, and not its size. The other quantities are unchecked. No measured shift was compared for Po.", "limits": "There is no silicon channel, gate metal or fixed charge, and the layer was put at the interface by hand. The potentials have no explicit long-range electrostatics. PET-MAD's energies favour large dipoles more than r²SCAN's do, so it probably exaggerates differences between layers. The slab's free faces can set its gap. The melt's height is fixed by an assumed volume for each oxide, which the added thickness mostly repeats.", "note": "This is one small glass. Its step scatters from glass to glass by 0.6 to 1.2 V, depending on the layer, so only the mean of many is a prediction. A state's shares are as the DFT code divides it among the atoms, and another division would give other shares.", "zero_of_the_shifts": "The blank only adds HfO₂ to HfO₂, which should shift nothing, yet its vacuum step lies 0.26 ± 0.05 V from that of the stack with no layer, for an unknown cause. So the zero of these shifts is unsure by about that much, and those from the blank were mostly more negative than the measured ones.", "threshold_shift_of_all_cells_V": {"mean": -0.796, "standard_error": 0.076, "cells": 125, "mean_from_the_stack_with_no_layer": -0.512}, "r2SCAN": {"vacuum_step_hafnia_less_silica_eV": -0.334, "slab_gap_eV": 2.883, "highest_filled_state_shares": {"O": 0.95, "Si": 0.0, "Hf": 0.05, "Ta": 0.0, "Po": 0.0}, "lowest_empty_state_shares": {"O": 0.45, "Si": 0.0, "Hf": 0.05, "Ta": 0.04, "Po": 0.45}, "threshold_shift_V": -1.369, "largest_force_left_eV_per_angstrom": 0.062, "dopants": {"Po": {"effective_coordination_number": 3.89, "oxygen_bond_angstrom": 2.089, "share_of_its_oxygens_on_Si": 0.29, "share_of_its_oxygens_on_Hf": 0.43}, "Ta": {"effective_coordination_number": 4.93, "oxygen_bond_angstrom": 1.933, "share_of_its_oxygens_on_Si": 0.1, "share_of_its_oxygens_on_Hf": 0.6}}, "Si_O_Si_bridges": 45, "oxygens_on_one_Si": 6, "O_O_bonds": 0}, "structure_from_the_learned_potentials": {"cell_angstrom": [10.5, 10.5, 30.0], "elements": "O O O O O Si Si Si Si O Si Si O O O O O O O O Si Si O O Si Si O O O O Si O O Si Si O O Si O O Si Si Si Si O Si O O O O O O Si Si O O O Si O O O O O Si O O O O O Si O O Hf O Hf Hf Hf Hf O O O O O O O O O O O Hf O O O O O O O O O O O O O O Hf Hf Hf O O O O O Hf Hf Hf O O O O O Hf Hf Hf Hf Hf Hf O Hf O Hf Hf O O O O O Hf Hf O O Hf O O O Ta Po Ta O O O Po O O O O O O O O O O Po Ta O O O O O Po Ta", "tags": "01101001111001001110010101100011110000111111101110000111000000000011100122111121112121122122212112121221121221212121121212212222112211112122211211111111111111111111111111", "positions_angstrom": [[1.5, 6.109, 8.791], [9.948, 2.517, 11.621], [1.663, 6.78, 20.875], [9.453, 1.032, 5.464], [0.147, 7.384, 12.992], [4.208, 8.184, 6.47], [9.647, 2.476, 6.259], [9.589, 6.714, 11.966], [1.834, 9.822, 10.259], [3.388, 9.351, 10.412], [8.16, 3.766, 9.522], [3.072, 6.487, 8.658], [7.533, 4.379, 8.161], [9.907, 5.112, 12.145], [8.498, 3.562, 5.846], [2.8, 2.696, 7.784], [1.988, 0.954, 9.94], [1.513, 3.983, 11.028], [8.073, 7.085, 12.467], [9.347, 2.106, 7.822], [7.524, 4.675, 6.574], [10.414, 3.982, 11.089], [7.769, 8.031, 7.903], [3.508, 2.618, 11.886], [6.704, 9.218, 7.933], [0.381, 7.295, 9.089], [6.598, 4.989, 13.116], [3.265, 4.152, 5.699], [8.193, 6.123, 6.19], [9.105, 8.671, 5.663], [2.553, 3.848, 12.263], [6.03, 2.585, 12.417], [9.445, 0.356, 9.925], [4.676, 1.645, 12.502], [9.963, 10.041, 5.976], [0.976, 9.902, 5.456], [5.645, 8.907, 6.748], [2.952, 1.328, 8.648], [5.077, 0.417, 11.497], [4.077, 1.195, 13.94], [6.634, 6.615, 13.095], [4.339, 5.985, 11.394], [8.891, 1.39, 11.053], [6.322, 4.063, 11.834], [9.915, 7.037, 10.388], [2.338, 2.895, 6.227], [8.517, 0.658, 12.43], [3.651, 6.679, 10.144], [7.547, 4.448, 10.848], [3.351, 7.867, 7.823], [0.69, 3.065, 6.095], [9.98, 10.101, 7.598], [4.397, 5.188, 6.337], [4.765, 10.16, 10.093], [5.906, 9.23, 9.4], [5.368, 7.018, 12.109], [5.934, 4.643, 6.134], [2.359, 10.478, 6.072], [3.961, 5.355, 7.906], [3.424, 9.337, 5.65], [2.252, 0.192, 7.704], [2.692, 1.472, 5.477], [4.458, 0.77, 8.912], [8.807, 7.499, 6.796], [10.143, 7.243, 7.659], [4.354, 6.725, 5.722], [1.13, 8.714, 9.3], [9.747, 4.151, 9.618], [7.877, 2.2, 9.99], [9.003, 0.622, 8.38], [7.481, 0.161, 7.95], [3.198, 5.366, 12.406], [4.008, 4.972, 24.115], [5.158, 3.22, 24.54], [8.143, 8.49, 20.434], [5.324, 3.5, 19.295], [0.142, 6.746, 18.388], [0.1, 10.302, 19.147], [10.408, 3.23, 24.544], [1.151, 1.598, 18.88], [1.189, 8.566, 18.751], [3.303, 3.338, 19.244], [2.716, 3.228, 24.49], [6.766, 10.014, 20.84], [5.479, 4.972, 22.726], [2.53, 9.91, 15.949], [9.329, 6.703, 19.988], [5.478, 8.473, 22.723], [10.405, 10.229, 24.538], [5.444, 10.118, 19.35], [7.963, 10.228, 24.489], [8.005, 8.477, 22.532], [5.48, 1.475, 22.721], [6.693, 3.444, 20.829], [2.714, 10.225, 24.486], [9.555, 9.885, 20.66], [9.93, 9.705, 14.407], [2.758, 1.48, 22.531], [6.772, 8.367, 18.78], [2.756, 8.479, 22.526], [1.831, 3.624, 13.724], [5.156, 10.224, 24.536], [5.153, 6.722, 24.538], [4.72, 5.169, 17.651], [7.779, 4.684, 17.212], [1.344, 10.23, 23.013], [2.637, 1.704, 20.281], [8.007, 4.976, 22.534], [10.404, 6.726, 24.54], [6.554, 6.646, 17.168], [7.962, 6.73, 24.489], [9.259, 8.798, 18.288], [6.597, 3.224, 23.014], [0.162, 3.035, 17.659], [1.347, 3.23, 23.015], [4.691, 1.413, 19.888], [6.879, 6.714, 20.874], [8.008, 1.479, 22.533], [8.887, 3.11, 16.478], [7.966, 3.228, 24.491], [5.336, 6.688, 19.139], [4.006, 8.473, 24.112], [9.257, 8.477, 24.117], [8.124, 4.98, 20.442], [6.593, 6.724, 23.014], [9.26, 4.976, 24.118], [2.712, 6.729, 24.482], [4.012, 1.474, 24.114], [9.142, 4.083, 18.836], [2.482, 4.958, 20.264], [6.595, 10.225, 23.014], [0.228, 8.479, 22.727], [6.561, 0.141, 17.723], [1.063, 5.035, 18.785], [9.062, 6.451, 17.045], [6.796, 5.11, 18.967], [9.26, 1.479, 24.118], [2.715, 8.438, 20.321], [0.23, 1.483, 22.727], [2.757, 4.974, 22.529], [1.342, 6.728, 23.011], [4.708, 8.379, 20.282], [1.769, 10.279, 20.709], [0.228, 4.978, 22.725], [2.842, 8.399, 17.193], [7.803, 8.258, 16.893], [2.615, 1.258, 15.362], [0.78, 4.414, 16.307], [3.521, 5.315, 15.129], [1.552, 3.275, 20.976], [9.71, 1.259, 14.177], [3.246, 7.08, 18.748], [3.507, 9.707, 18.53], [6.609, 2.866, 17.788], [9.305, 1.152, 18.147], [3.497, 2.158, 16.57], [6.492, 4.53, 15.69], [1.411, 7.215, 16.582], [0.792, 1.737, 16.064], [4.51, 5.25, 20.278], [4.31, 7.692, 16.375], [1.21, 9.158, 13.539], [7.766, 1.472, 17.127], [5.086, 4.626, 10.936], [8.016, 0.721, 15.447], [0.963, 9.67, 11.613], [6.274, 7.053, 14.6], [1.319, 0.794, 13.67], [1.532, 5.446, 14.83], [5.162, 5.824, 15.918]]}, "structure_after_r2SCAN": {"cell_angstrom": [10.5, 10.5, 30.0], "elements": "O O O O O Si Si Si Si O Si Si O O O O O O O O Si Si O O Si Si O O O O Si O O Si Si O O Si O O Si Si Si Si O Si O O O O O O Si Si O O O Si O O O O O Si O O O O O Si O O Hf O Hf Hf Hf Hf O O O O O O O O O O O Hf O O O O O O O O O O O O O O Hf Hf Hf O O O O O Hf Hf Hf O O O O O Hf Hf Hf Hf Hf Hf O Hf O Hf Hf O O O O O Hf Hf O O Hf O O O Ta Po Ta O O O Po O O O O O O O O O O Po Ta O O O O O Po Ta", "tags": "01101001111001001110010101100011110000111111101110000111000000000011100122111121112121122122212112121221121221212121121212212222112211112122211211111111111111111111111111", "positions_angstrom": [[1.5, 6.109, 8.791], [10.169, 2.574, 11.499], [2.368, 7.073, 20.788], [9.453, 1.032, 5.464], [0.322, 7.425, 13.022], [4.208, 8.184, 6.47], [9.647, 2.476, 6.259], [9.78, 6.774, 11.958], [1.867, 9.846, 10.268], [3.431, 9.422, 10.513], [8.279, 3.846, 9.497], [3.072, 6.487, 8.658], [7.533, 4.379, 8.161], [10.082, 5.162, 12.086], [8.498, 3.562, 5.846], [2.8, 2.696, 7.784], [1.993, 0.973, 9.937], [1.692, 4.089, 10.974], [8.244, 7.167, 12.317], [9.347, 2.106, 7.822], [7.524, 4.675, 6.574], [10.586, 4.064, 10.998], [7.769, 8.031, 7.903], [3.698, 2.716, 11.763], [6.704, 9.218, 7.933], [0.432, 7.34, 9.06], [6.648, 5.159, 13.024], [3.265, 4.152, 5.699], [8.193, 6.123, 6.19], [9.105, 8.671, 5.663], [2.745, 3.933, 12.198], [6.217, 2.728, 12.282], [9.444, 0.379, 9.926], [4.887, 1.774, 12.389], [9.963, 10.041, 5.976], [0.976, 9.902, 5.456], [5.645, 8.907, 6.748], [2.952, 1.328, 8.648], [5.249, 0.499, 11.434], [4.379, 1.372, 13.859], [6.801, 6.784, 12.951], [4.485, 6.108, 11.318], [9.018, 1.479, 11.05], [6.463, 4.221, 11.736], [10.034, 7.113, 10.384], [2.338, 2.895, 6.227], [8.707, 0.835, 12.479], [3.661, 6.752, 10.126], [7.718, 4.606, 10.802], [3.351, 7.867, 7.823], [0.69, 3.065, 6.095], [9.98, 10.101, 7.598], [4.397, 5.188, 6.337], [4.811, 10.189, 10.097], [5.907, 9.22, 9.392], [5.507, 7.184, 11.984], [5.934, 4.643, 6.134], [2.359, 10.478, 6.072], [3.961, 5.355, 7.906], [3.424, 9.337, 5.65], [2.252, 0.192, 7.704], [2.692, 1.472, 5.477], [4.458, 0.77, 8.912], [8.807, 7.499, 6.796], [10.143, 7.243, 7.659], [4.354, 6.725, 5.722], [1.213, 8.744, 9.269], [9.871, 4.227, 9.54], [7.987, 2.308, 10.026], [9.003, 0.622, 8.38], [7.481, 0.161, 7.95], [3.401, 5.454, 12.371], [4.745, 5.28, 24.016], [5.895, 3.529, 24.44], [8.837, 8.792, 20.351], [5.994, 3.812, 19.25], [0.778, 6.991, 18.252], [0.763, 10.572, 19.02], [11.145, 3.539, 24.444], [1.796, 1.881, 18.764], [1.848, 8.801, 18.653], [3.986, 3.628, 19.16], [3.453, 3.537, 24.391], [7.465, 10.311, 20.715], [6.216, 5.28, 22.626], [2.933, 10.111, 15.88], [10.0, 7.02, 19.867], [6.215, 8.782, 22.624], [11.142, 10.538, 24.439], [6.1, 10.404, 19.269], [8.7, 10.536, 24.39], [8.742, 8.786, 22.432], [6.216, 1.783, 22.621], [7.412, 3.756, 20.727], [3.45, 10.534, 24.387], [10.272, 10.162, 20.552], [10.224, 9.848, 14.398], [3.494, 1.789, 22.432], [7.469, 8.634, 18.687], [3.493, 8.787, 22.427], [2.113, 3.737, 13.696], [5.892, 10.532, 24.437], [5.89, 7.03, 24.439], [5.354, 5.404, 17.578], [8.387, 5.006, 17.093], [2.081, 10.538, 22.914], [3.296, 2.004, 20.18], [8.744, 5.284, 22.435], [11.141, 7.035, 24.44], [7.093, 6.987, 17.015], [8.698, 7.039, 24.39], [9.931, 9.131, 18.117], [7.334, 3.533, 22.914], [0.738, 3.272, 17.592], [2.084, 3.539, 22.916], [5.346, 1.683, 19.805], [7.58, 7.017, 20.775], [8.745, 1.788, 22.433], [9.446, 3.384, 16.381], [8.702, 3.536, 24.391], [6.005, 6.988, 19.032], [4.743, 8.782, 24.013], [9.993, 8.785, 24.018], [8.802, 5.304, 20.349], [7.33, 7.032, 22.915], [9.996, 5.285, 24.019], [3.449, 7.037, 24.383], [4.748, 1.782, 24.015], [9.801, 4.406, 18.698], [3.171, 5.254, 20.168], [7.332, 10.534, 22.914], [0.965, 8.787, 22.628], [7.2, 0.399, 17.638], [1.735, 5.34, 18.713], [9.625, 6.77, 16.934], [7.47, 5.439, 18.862], [9.997, 1.788, 24.019], [3.388, 8.721, 20.234], [0.966, 1.791, 22.628], [3.494, 5.282, 22.43], [2.079, 7.036, 22.911], [5.38, 8.668, 20.188], [2.47, 10.566, 20.574], [0.964, 5.286, 22.626], [3.419, 8.634, 17.105], [8.421, 8.572, 16.814], [2.934, 1.433, 15.256], [1.341, 4.648, 16.27], [4.068, 5.364, 15.061], [2.235, 3.574, 20.869], [10.089, 1.431, 14.083], [3.921, 7.349, 18.644], [4.205, 9.941, 18.364], [7.211, 3.168, 17.72], [9.898, 1.469, 18.136], [3.738, 2.414, 16.454], [7.124, 4.821, 15.573], [1.971, 7.421, 16.459], [1.105, 1.891, 15.904], [5.207, 5.552, 20.189], [4.767, 7.863, 16.168], [1.412, 9.232, 13.496], [8.373, 1.787, 17.097], [5.246, 4.777, 10.807], [8.528, 0.988, 15.417], [0.969, 9.685, 11.605], [6.589, 7.29, 14.442], [1.652, 0.832, 13.555], [2.111, 5.622, 14.788], [5.702, 6.027, 15.824]]}, "run_times": ["melt and quench of 2 cells with the learned potential PET-MAD, 64 runs (170 atoms): 2,126 to 9,686 s each on 4 vCPUs (AMD EPYC, Intel Xeon).", "r²SCAN relaxation, 126 runs (170 atoms): 477 to 2,727 s each on 16 vCPUs (AMD EPYC, Intel Xeon).", "HSE06 single point, 4 runs (170 atoms): 732 to 1,342 s each on 16 vCPUs (AMD EPYC, Intel Xeon)."]}